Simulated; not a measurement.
{"formula": "Ba2CuPtO6", "space_group": "P-3m1", "property": "band gap", "method": {"name": "HSE06, without phonons or spin–orbit coupling", "program": "dft", "known_error": "In our tests on nine magnetic oxides of copper, HSE06's gap was always wider than the measured one, by 1.4 eV on average."}, "notes": ["Whether the gap is direct is judged in the zone of the magnetic cell, which is twice as large as the crystal's primitive cell and folds its bands.", "HSE06 with spin–orbit coupling isn't set up here for magnets.", "Spin–orbit coupling, which is left out, may change this gap.", "The remaining notes are on the crystal's structure and ground state.", "Without a U, r²SCAN can turn an insulating oxide or halide with moments into a metal.", "r²SCAN can give a metal moments that are too large, or that the real one lacks, and can choose the wrong order."], "caution": "Some of these results are doubtful; see the notes after them.", "values": {"band_gap_eV": 0.42, "gap_type": "direct", "least_direct_gap_eV": 0.42, "band_gap_with_spin_orbit_eV": null, "sizes_of_the_largest_moments_within_atomic_spheres_μB": {"Cu": 1.0, "Pt": 0.4, "O": 0.23}}, "structure": {"cell": {"a": 5.699, "c": 5.111}, "sites": [["Ba", "2d", "1/3", "2/3", 0.234], ["Cu", "1a", 0, 0, 0], ["Pt", "1b", 0, 0, 0.5], ["O", "6i", 0.1536, 0.8464, 0.7543]], "relaxed_in": "r²SCAN", "starting_structure": "a calculated one from the Alexandria database"}, "ground_state": {"method": "r²SCAN", "program": "dft", "energy_above_hull_meV_per_atom": 58, "band_gap_eV": 0.0, "band_gap_with_spin_orbit_eV": 0.0, "magnetic_order": "antiferromagnetic", "kind_of_order_is_decided_in_this_method": false}, "notes_on_the_results": {"notes": ["HSE06 can hold up moments and open a false gap in a compound of a 4d or 5d metal that is really a metal, as many ruthenates and molybdates are.", "The remaining notes are on the crystal's structure and ground state.", "The magnetic order is undecided, since the lowest states are too close to rank with confidence.", "Spin–orbit coupling takes the ground state's density of states at the Fermi level from 0.31 to 0.42 per eV per atom."]}, "run_times": {"this_property": ["HSE06 single point with band energies, 2 runs (20 atoms, 60 k-points, spin-polarised): 1.9 min (bands at 5 k-points) and 2.2 min (bands at 13 k-points) on 16 vCPUs (AMD EPYC).", "HSE06 single point with band energies (20 atoms, 60 k-points, bands at 13 k-points, spin-polarised): 73 s on 32 vCPUs (AMD EPYC).", "PBEsol+U single point, 6 runs (20 atoms, 8 k-points, spin-polarised): 8 to 21 s each on 4 vCPUs (AMD EPYC), summing to 83 s.", "PBEsol+U search for the lowest filling of the orbitals (20 atoms, 8 k-points, spin-polarised, light settings): 71 s on 4 vCPUs (AMD EPYC).", "Together these used 1.9 vCPU-hours."]}}